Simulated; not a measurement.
{"formula": "Rb2Bi2PaS6", "space_group": "C2/m", "property": "relaxed structure and formation energy", "method": {"name": "r²SCAN+rVV10", "program": "dft", "known_error": "On compounds of Pa to Cm in our tests, with or without rVV10, it missed over 50 measured formation enthalpies by 0.07 to 0.08 eV per atom and 147 volumes by 2.2% on average. Its competing phases and elements may have used any of our builds. Put on one zero, their energies agreed within 0.13 meV per atom in nine of ten, but about one magnetic run in fifty ended in another state."}, "notes": ["A learned potential took the relaxation's first steps, and DFT finished it. No distortion of lower symmetry was looked for, except any that an order of spins or orbitals brings, so the crystal may be unstable against one.", "The values with spin–orbit coupling rest on a further run, with no atom moved and the spins started along c. All the others leave it out. With Pa to Cm we haven't tested the coupling's effect on the formation energy against measurement, and it can differ much between functionals and between programs.", "The hull is built from a list of measured and predicted phases of these elements, in the same method. Most of those were relaxed by a learned potential and then loosely by DFT, which in a few left the potential's cell as it was.", "In our tests the cohesive energies of Th to Cm missed by up to 1 eV per atom.", "Without spin–orbit coupling, which lowers free atoms of Tl, Pb, Bi and Po, the cohesive energy is too high.", "A label such as S1 counts that element's sites, in the structure's order.", "Our list of phases has no other structure of this formula, so none was compared.", "Few compounds of Pa have been made, so a missing competing phase is likelier than usual.", "A partly filled 5f shell has several states in r²SCAN, and a calculation can end in one that is up to 0.1 eV per atom above the lowest, with another gap and another ranking of the magnetic orders.", "The moments on protactinium are the spins alone, without the orbital moment, which opposes the spin and is usually as large or larger. The real moments on protactinium, and their order, may be quite different, or they may vanish.", "Protactinium has no stable isotope, so this crystal is radioactive.", "Its two gaps alone don't show whether spin–orbit coupling has inverted the bands.", "With spin–orbit coupling a gap in r²SCAN+rVV10 is usually too narrow, unless the bands are inverted, so it needn't be nearer the real one than the gap without.", "r²SCAN+rVV10 can choose the wrong magnetic order, or give one to a crystal that really has none."], "caution": "Some of these results are doubtful; see the notes after them.", "values": {"formation_energy_eV_per_atom": -1.203, "energy_above_hull_meV_per_atom": 28, "cohesive_energy_eV_per_atom": 4.12, "band_gap_eV": 0.79, "gap_is_direct": false, "least_direct_gap_eV": 0.82, "density_g_per_cm3": 4.99, "volume_Å3_per_atom": 30.62, "magnetic_order": "ferromagnetic", "kind_of_order_is_decided_in_this_method": false, "net_moment_μB_per_formula_unit": 1.0, "formation_energy_with_spin_orbit_eV_per_atom": -1.136, "band_gap_with_spin_orbit_eV": 0.11, "dimensions_of_bonding": 3, "is_polar": false, "nearest_neighbours_Å": {"Pa–S": 2.74, "Bi–S": 2.81, "Rb–S": 3.33}, "neighbours": {"Rb": "6 S (2 at 3.33, 2 at 3.34 and 2 at 3.35 Å)", "Bi": "6 S (2 at 2.81 and 4 at 2.84 Å) [BiS₆ octahedron, angles 84 to 94°]", "Pa": "6 S (2 at 2.74 and 4 at 2.76 Å) [PaS₆ octahedron]", "S1": "1 Pa at 2.74 Å, 2 Bi at 2.84 Å and 2 Rb at 3.33 Å", "S2": "1 Pa at 2.76 Å, 2 Bi at 2.81 and 2.84 Å and 2 Rb at 3.34 and 3.35 Å"}, "lowest_mixture_of_other_formulas": [{"formula": "RbPaS3", "space_group": "Pm-3m", "share_of_atoms": 0.455, "formation_energy_eV_per_atom": -1.804, "structure_is_from": "OQMD"}, {"formula": "RbBi3S5", "space_group": "C2/m", "share_of_atoms": 0.273, "formation_energy_eV_per_atom": -0.678, "structure_is_by_analogy": true}, {"formula": "RbBiS2", "space_group": "R-3m", "share_of_atoms": 0.242, "formation_energy_eV_per_atom": -0.934, "structure_is_from": "the Materials Project"}, {"formula": "Bi", "share_of_atoms": 0.03}], "energy_above_that_mixture_meV_per_atom": 28}, "structure": {"cell": {"a": 7.082, "b": 12.25, "c": 8.138, "beta": 107.43}, "sites": [["Rb", "4g", 0, 0.1704, 0], ["Bi", "4h", 0, 0.3328, 0.5], ["Pa", "2c", 0, 0, 0.5], ["S", "4i", 0.2548, 0, 0.3045], ["S", "8j", 0.2288, 0.1633, 0.6951]], "relaxed_in": "r²SCAN+rVV10", "before_relaxation": {"source": "a calculated one from the Alexandria database", "space_group": "C2/m", "cell": {"a": 7.177, "b": 12.334, "c": 8.263, "beta": 107.42}, "sites": [["Rb", "4g", 0, 0.1709, 0], ["Bi", "4h", 0, 0.3326, 0.5], ["Pa", "2c", 0, 0, 0.5], ["S", "4i", 0.2506, 0, 0.3085], ["S", "8j", 0.2255, 0.1623, 0.6912]]}}, "notes_on_the_results": {"notes": ["Through its 6 S, Bi shares edges with 3 Bi and 3 Pa. Through its 6 S, Pa shares edges with 6 Bi. That count leaves out Rb.", "The formation energy is relative to bcc Rb, rhombohedral Bi, tetragonal Pa and orthorhombic S₈.", "The magnetic order is undecided, since the lowest states are too close to rank with confidence. The spins lie 7.1 Å or more apart and hardly couple, so they would be paramagnetic at all but the lowest temperatures.", "The band gap runs from the top of the valence bands at the zone-boundary point k = (0, 1, 0) in the majority spin to the bottom of the conduction bands at Γ in the other. The least direct gap within one spin lies at the zone-boundary point k = (0.5, 0.5, 0). r²SCAN puts the filled 5f levels of protactinium too high and the empty ones too low, so the real gap may be much wider than r²SCAN's. Here k is in the reciprocal axes of the conventional cell."]}, "run_times": {"relaxation_and_ground_state": ["The learned potential PET-MAD, first guess at the structure, which DFT may not use (11 atoms): 17 s on 4 vCPUs (AMD EPYC).", "r²SCAN+rVV10 single point, 2 runs (11 atoms): 10 s (30 k-points, spin-polarised) and 21 s (63 k-points, light settings) on 4 vCPUs.", "r²SCAN+rVV10 single point, 10 runs (spin-polarised): from 8 s (11 atoms, 4×4×4 k-mesh, light settings) to 32 s (22 atoms, 54 k-points) on 16 vCPUs, summing to 2.2 min.", "r²SCAN+rVV10 relaxation (11 atoms, 63 k-points, spin-polarised, 5 steps): 23 s on 16 vCPUs (Intel Xeon).", "r²SCAN+rVV10 single point with band energies, 3 runs (11 atoms, spin-polarised): from 7 s (36 k-points, bands at 12 k-points) to 30 s (108 k-points, bands at 47 k-points) on 16 vCPUs, summing to 60 s.", "r²SCAN+rVV10+SOC single point with band energies, 2 runs (11 atoms, 36 k-points): 24 s (with a search for the band edges over many further k-points) and 26 s (bands at 12 k-points) on 16 vCPUs (Intel Xeon).", "Together these used 73 vCPU-minutes."]}}